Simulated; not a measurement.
{"formula": "AgCuGa2Te2Se2", "space_group": "C2", "property": "point defect", "of": {"defect": "N on Te's site"}, "method": {"name": "HSE06 supercell at one k-point, with the atoms held where r²SCAN+rVV10 left them after a search in PBEsol, and corrected for its size", "program": "VASP 6.6.1, with our DFT code for the band gap and the permittivities, and pydefect 0.10.1 for the correction", "known_error": "Only two deep acceptors' levels were checked, which were 0.06 and 0.13 eV deeper than measured."}, "notes": ["Charges from +1 to −1 were calculated, in a supercell of 48 atoms whose images lie 11.1 Å apart. There, at one mean-value k-point, away from Γ, VASP relaxed eight defect structures with PBEsol, and then, with r²SCAN+rVV10, the best at each charge that the defect held. A relaxation stops, often at its first step in the second functional, once it is predicted to gain under 4 meV more in the first or 8 meV in the second, and that gain is counted. One that runs out of steps may have up to 50 meV left. The size correction (after Kumagai and Oba) uses a static permittivity of 12.0 to 12.6 by axis.", "Only the nearest neighbours are listed, so longer bonds may be left out.", "A shallow level's depth isn't the hybrid's own, since the model takes its mass and permittivity from the study in r²SCAN.", "The remaining notes are on the crystal's structure and ground state.", "r²SCAN+rVV10 puts Cu's and Ag's filled d levels too high, so such a compound's gap is typically 0.6 to 1.1 eV too narrow, and can close.", "With spin–orbit coupling a gap in r²SCAN+rVV10 is usually too narrow, so it needn't be nearer the real one than the gap without."], "caution": "Some of these results are doubtful; see the notes after them.", "structure": {"cell": {"a": 8.38, "b": 11.56, "c": 5.911, "beta": 134.21}, "sites": [["Ag", "2a", 0, 0, 0], ["Cu", "2b", 0, 0.7792, 0.5], ["Ga", "2a", 0, 0.5096, 0], ["Ga", "2b", 0, 0.2717, 0.5], ["Te", "4c", 0.2378, 0.6477, 0.9853], ["Se", "4c", 0.2315, 0.3855, 0.466]], "relaxed_in": "r²SCAN+rVV10", "starting_structure": "a calculated one from the Materials Project"}, "values": {"host_band_gap_eV": 1.19, "stable_charges": [0, -1], "transition_levels": [{"charges": "0/-1", "above_valence_band_eV": 0.04, "below_conduction_band_eV": 1.15, "kind": "shallow acceptor"}]}, "ground_state": {"method": "r²SCAN+rVV10", "program": "our DFT code", "energy_above_hull_meV_per_atom": 34, "magnetic_order": "none"}, "notes_on_the_results": {"notes": ["VASP then ran HSE06 on two of the defect's structures and on the perfect cell, with the atoms held. Those are the states that were stable in r²SCAN or might become so, and the hybrid hasn't tested any other charge. The valence-band top is the perfect cell's highest level, moved by r²SCAN's step from its k-point to the true top, and the gap of 1.2 eV is HSE06's by our DFT code. These values leave out spin–orbit coupling, which narrows the ground state's gap by 0.12 eV.", "As the Fermi level rises through the gap, the defect's charge goes from 0 to −1. (0/−1) is shallow: no deeper state of its hole was found, and a hydrogen-like model with a calculated band mass of 0.5 free-electron masses binds it by roughly 0.045 eV. No positive state was found to be stable in the gap.", "Counting from the valence-band top, the study from r²SCAN+rVV10's energies, in the same gap, has (0/−1) shallow, about 0.045 eV from the valence-band top by a hydrogen-like model.", "At a charge of −1, it has 2 Ga at 1.91 Å, 1 Cu at 1.96 Å and 1 Ag at 2.24 Å, where Te had 1 Cu at 2.56 Å, 2 Ga at 2.61 Å and 1 Ag at 2.74 Å, and lies 0.3 Å off the site, and one Cu atom has moved 0.8 Å towards the defect's site.", "In HSE06 some of the charge is in a band at a charge of 0, so that state is left out.", "These further numbers aren't settled. A state at a charge of 0 isn't counted, since some of the charge is in a band. If it is counted, then by HSE06's own states, at 0 and −1, (0/−1) lies 0.00 eV inside the valence band. The energy of so spread a hole depends on the cell. At its one k-point, the perfect crystal's highest filled level lies 0.16 eV below the valence-band top, and the hole gains up to 0.11 eV by exchange with itself."]}, "run_times": {"this_property": ["Our DFT code, r²SCAN single point, 2 runs (8 atoms): 11 s (48 k-points) and 45 s (200 k-points) on 4 vCPUs (Intel Xeon).", "Our DFT code, r²SCAN single point with band energies, 3 runs (8 atoms): from 13 s (112 k-points, bands at 4 k-points) to 39 s (120 k-points, bands at 180 k-points) on 4 vCPUs, summing to 75 s.", "Our DFT code, HSE06 single point with band energies (8 atoms, 75 k-points, bands at 2 k-points): 1.9 min on 16 vCPUs (Intel Xeon 6975P-C).", "Our DFT code, r²SCAN DFPT Γ-point phonons, permittivity and Born charges with their ground state (8 atoms, 200 k-points, further k-points of its own for the field's response): 2.9 min on 16 vCPUs (AMD EPYC).", "pydefect, finite-size charge corrections, 8 runs: 1 to 3 s each on 4 vCPUs (AMD EPYC), summing to 16 s.", "Its runs, timed or not, include those on the perfect crystal, and the semilocal search for the defect's structures."]}}